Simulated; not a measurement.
{"material": "amorphous Sn₅₂Ga₃₁W₁₇ oxide", "nominal_atomic_percent": {"Ga": 10.28, "O": 66.83, "Sn": 17.25, "W": 5.64}, "how_its_cells_were_made": "The learned potential PET-MAD-S 1.6 cooled 6 melts of about 99 atoms (starting temperature 3200 to 4000 K) at 71 to 87 K/ps, with its pressure corrected to DFT's, to 45% of their starting temperature, and then to 300 K in a few ps. VASP, in r²SCAN+rVV10 without spin, then relaxed each glass's atoms and volume at 0 K. Springs kept the hot anions from pairing. So fast a quench leaves more disorder than a real glass has, and the composition may really crystallise or unmix.", "cells": 6, "density": {"method": "The volume that VASP's r²SCAN+rVV10 gave after the learned potential's quench.", "known_error": "It was 4% from the measured density (root mean square) in 45 oxide glasses and dense films.", "g_per_cm3": 6.36}, "thermal_conductivity": {"method": "Calculated by the harmonic theory of Allen and Feldman, in r²SCAN+rVV10 without spin, by our plane-wave PAW DFT code. That relaxed each cell's atoms again at its volume, to 0.003 eV/Å, and found its force constants by perturbation theory, at 500 eV and Γ. They were interpolated to 4×4×4 wavevectors, with the long-ranged forces of the Born charges. A mode's diffusivity sums its couplings to the others by the heat flux, and we gave that sum's delta function a Gaussian's standard deviation of 1.1 to 1.2 meV, which is four spacings of the lower half of the modes. The modes have Bose–Einstein statistics, and the structure is frozen at every temperature. Anharmonicity, the long free paths of sound waves, any electrons' heat and a film's interfaces are left out.", "known_error": "It usually reads low, and it failed its check on films. For about 55 bulk oxide glasses at room temperature, it gave a median 0.8 of the measured value, and 0.65 to 1.1 for eight in ten. About a quarter of those were measured as diffusivities, which we multiplied by our own heat capacities. For 19 oxide and nitride films the median was 0.8 too, but that range was 0.5 to 1.6, and it predicted the changes between one laboratory's films no better than assuming none. In–Zn and In–Ga–Zn oxides read 0.45 to 0.75, and no oxide of Hf or Zr could be checked. Other temperatures are nearly unchecked, and the cold values can be much lower still, as Si₃N₄'s was at 100 K.", "numerical_tests": "In tests on three to fourteen oxide cells each, other k-points, a higher cutoff or HSE06 moved the value at 300 K by under 2%. Twice the atoms moved Al₂O₃'s by 2%, and SiO₂'s by −1 ± 8%. VASP's force constants, with our own sum, agreed within 3% in two cells.", "cautions": ["Some of these results are doubtful; see the notes after them."], "at_300_k_w_per_m_k": 0.743, "its_standard_error_over_the_cells": 0.01, "by_cell_at_300_k_w_per_m_k": {"1": 0.721, "2": 0.777, "3": 0.744, "4": 0.769, "5": 0.728, "6": 0.721}, "thermal_diffusivity_at_300_k_mm2_per_s": 0.309, "by_temperature_w_per_m_k": {"100 K": 0.401, "150 K": 0.536, "200 K": 0.63, "250 K": 0.696, "300 K": 0.743, "400 K": 0.803, "500 K": 0.837, "600 K": 0.857}, "notes_on_the_results": {"cautions": ["In cell 2, some interpolated modes away from Γ are imaginary, and are left out."]}}, "minimum_thermal_conductivity": {"method": "Cahill and Pohl's formula, for comparison, with the speeds of sound from Voigt's averages of VASP's r²SCAN+rVV10 elastic constants. For those a learned potential proposed how the ions follow a strain.", "known_error": "For about 75 oxides and nitrides, the value at 300 K was a median 1.0 times the measured one, and 0.7 to 1.6 for eight in ten. Such cells' Young's moduli average about a fifth under the measured ones, so the speeds are probably a tenth low.", "longitudinal_and_transverse_speeds_km_per_s": [5.0, 2.67], "at_300_k_w_per_m_k": 0.94, "at_high_temperature_w_per_m_k": 1.1}, "thermodynamics": {"method": "Our harmonic sums over the same r²SCAN+rVV10 modes of our DFT code, at constant volume.", "known_error": "They weren't checked against measurements. They leave out anharmonicity, expansion, the glass transition and the configurational entropy.", "heat_capacity_j_per_g_k": {"100 K": 0.158, "150 K": 0.236, "200 K": 0.297, "250 K": 0.343, "300 K": 0.378, "400 K": 0.424, "500 K": 0.45, "600 K": 0.467}, "vibrational_entropy_at_300_k_j_per_k_and_mole_of_atoms": 19.4, "zero_point_energy_mev_per_atom": 71.5}, "vibrations": {"method": "Our sums over the same harmonic r²SCAN+rVV10 modes and Allen–Feldman diffusivities of our DFT code, with the cells pooled. A participation ratio is 1 where all atoms share a mode's energy equally.", "known_error": "They weren't checked against measurements. In four cells of various glasses, VASP's wavenumbers agreed within about 5 cm⁻¹ (root mean square). So small a cell describes the lowest band poorly, and overstates a localised mode's participation ratio.", "columns": ["per cent of the modes", "their mean diffusivity in mm²/s", "per cent of the conductivity at 300 K", "their mean participation ratio at Γ", "per cent of the infrared intensity at Γ, by the Born charges of every cell"], "by_wavenumber_per_cm": {"0 to 100": [8.6, 0.568, 21.3, 0.25, 0.8], "100 to 200": [18.9, 0.389, 30.8, 0.35, 4.9], "200 to 300": [17.1, 0.295, 19.7, 0.39, 12.6], "300 to 400": [13.1, 0.218, 10.0, 0.33, 13.9], "400 to 500": [11.5, 0.195, 6.7, 0.25, 15.6], "500 to 600": [9.8, 0.214, 5.3, 0.21, 18.5], "600 to 700": [8.3, 0.207, 3.5, 0.18, 13.3], "700 to 800": [7.0, 0.167, 1.9, 0.14, 10.5], "800 to 900": [3.4, 0.153, 0.7, 0.07, 6.8], "900 to 1000": [1.8, 0.041, 0.1, 0.05, 2.5], "1000 to 1100": [0.5, 0.007, 0.0, 0.02, 0.4]}}, "dielectric_response": {"method": "Perturbation theory in r²SCAN+rVV10 by our DFT code, on a shifted 2×2×2 mesh, with the ions' part from the harmonic modes at Γ. One soft mode can dominate that part in a cell, so these are medians over every cell.", "known_error": "These weren't themselves checked against measurements. In 356 oxide cells both constants were a median 2% above those of a method in VASP, whose static constant erred by about 25% against measured oxides. That one was 1.6 to 1.8 times too high for five of nine films with much La or Zr, and only 0.4 to 0.6 of the four highest measured constants, those of Nb₂O₅, SrTa₂O₆, LaLuO₃ and a bismuth borate.", "electronic_dielectric_constant": 4.06, "static_dielectric_constant": 14.1, "mean_born_charges_e": {"Ga": 3.17, "O": -2.05, "Sn": 4.25, "W": 5.63}}, "run_times": ["r²SCAN+rVV10 relaxation, perturbation theory with a field and Allen–Feldman sums in our DFT code, 6 runs (96 to 100 atoms): 496 to 651 s each on 16 vCPUs (AMD EPYC)."]}